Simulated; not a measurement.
{"formula": "C8H10CoN4O6S2", "space_group": "P-1", "property": "effective masses", "method": {"name": "r²SCAN+rVV10 without spin–orbit coupling or phonons, as the bare bands' conductivity masses, averaged over each edge's carriers at 300 K", "program": "The DFT code and BoltzTraP2 26.3.1", "known_error": "We have no test on magnets or on bands as narrow as its electrons' and holes', whose masses depend strongly on the functional, and whose real carriers often hop as small polarons."}, "notes": ["A carrier's mass is the harmonic mean over directions.", "The distance to the next band is the least at one k-point, among the states within 0.1 eV of the edge.", "A density-of-states mass is that of one band with both spins which would hold as many carriers.", "The moments are held in their order, which a real crystal may have lost at 300 K. Another order, even of nearly the same energy, can halve or double a heavy mass.", "Values are capped at 50 mₑ. A heavier mass is only rough, and the interpolation's noise can make it far too light.", "Coordinates of k are in the reciprocal axes of the conventional cell.", "The remaining notes are on the crystal's structure and ground state.", "Without a U, the gap in r²SCAN+rVV10 of a compound with moments on an open d shell can be several times too narrow.", "r²SCAN+rVV10 can choose the wrong magnetic order, or give one to a crystal that really has none."], "caution": "Some of these results are doubtful; see the notes after them.", "structure": {"cell": {"a": 6.889, "b": 6.9, "c": 7.219, "alpha": 91.38, "beta": 103.83, "gamma": 114.4}, "sites": [["Co", "1a", 0, 0, 0], ["C", "2i", 0.1071, 0.7993, 0.6533], ["C", "2i", 0.1831, 0.6519, 0.7285], ["C", "2i", 0.2617, 0.8003, 0.3849], ["C", "2i", 0.3112, 0.591, 0.6391], ["O", "2i", -0.0005, 0.8788, 0.7242], ["O", "2i", 0.2424, 0.2843, 0.9875], ["O", "2i", 0.4009, 0.4678, 0.702], ["N", "2i", 0.1486, 0.8643, 0.4808], ["N", "2i", 0.346, 0.6689, 0.4693], ["H", "2i", 0.089, 0.9688, 0.4151], ["H", "2i", 0.1531, 0.5937, 0.861], ["H", "2i", 0.2966, 0.3362, 0.8747], ["H", "2i", 0.362, 0.3648, 0.1031], ["H", "2i", 0.4388, 0.6198, 0.4032], ["S", "2i", 0.2997, 0.8821, 0.1728]], "relaxed_in": "r²SCAN+rVV10", "starting_structure": "a measured one from the Crystallography Open Database"}, "values": {"electron_mass_mₑ": "over 50", "electron_masses_by_direction_mₑ": {"at 4° from c": "over 50", "at 17° from the normal to the bc plane": "over 50", "at 9° from the normal to the ac plane": "over 50"}, "electron_density_of_states_mass_mₑ": 15, "effective_density_of_conduction_states_at_300_K_per_cm3": 1.5e+21, "conduction_bottom_at": "zone-boundary point k = (−0.5, 0.5, 0.5)", "distance_to_the_next_conduction_band_of_its_spin_eV": 0.82, "distance_to_the_conduction_bottom_of_the_other_spin_eV": 0.97, "hole_mass_mₑ": 6.9, "hole_masses_by_direction_mₑ": {"at 11° from c": 3.6, "at 26° from a": 12, "at 15° from the normal to the ac plane": 14}, "hole_density_of_states_mass_mₑ": 3.1, "effective_density_of_valence_states_at_300_K_per_cm3": 1.4e+20, "valence_top_at": "zone-boundary point k = (0.5, −0.5, 0)", "distance_to_the_next_valence_band_of_its_spin_eV": 0.16, "distance_to_the_valence_top_of_the_other_spin_eV": 0.32}, "ground_state": {"method": "r²SCAN+rVV10", "program": "dft", "energy_above_hull_meV_per_atom": 133, "magnetic_order": "ferromagnetic", "kind_of_order_is_decided_in_this_method": false}, "notes_on_the_results": {"notes": ["Electrons, whose edge lies at the zone-boundary point k = (−0.5, 0.5, 0.5): 53 mₑ at 4° from c, 110 at 17° from the normal to the bc plane and 190 at 9° from the normal to the ac plane, with a harmonic mean of 91. Their density-of-states mass, that of one band with both spins which would hold as many carriers as all their valleys do, is 15.1 mₑ. At the edge's own wavevector, the next band of its spin lies 0.92 eV higher. Among the states within 0.1 eV of the edge, that vertical distance falls to about 0.82 eV. The other spin's edge lies about 0.97 eV higher.", "HSE06 puts the conduction bottom at Γ, so the electrons' masses may differ from these.", "The gap of these bands, 1.75 eV, is well under HSE06's, 3.69, but HSE06 can overstate the gaps of such compounds, so either may be the nearer.", "The remaining notes are on the crystal's structure and ground state.", "The magnetic order is undecided, since the lowest states are too close to rank with confidence.", "The gap depends on the order: in r²SCAN+rVV10 and on the same k-points, another state, with opposed spins and no net moment, has a gap that is 0.06 eV wider."]}, "run_times": {"this_property": ["r²SCAN+rVV10 single point with band energies, 5 runs (31 atoms, 144 k-points, spin-polarised): from 32 s (bands at 91 k-points) to 74 s (bands at 320 k-points) on 16 vCPUs (AMD EPYC), summing to 4.0 min.", "BoltzTraP2, band interpolation and Boltzmann transport (31 atoms, 6 bands, 263 irreducible k-points): 3 s on 4 vCPUs (AMD EPYC).", "Together these used 64 vCPU-minutes."]}}